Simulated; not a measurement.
{"material": "amorphous Al₀.₉Ba₀.₁O₁.₄₅ on GaSb", "family": "amorphous insulators on silicon, germanium and other cubic channels", "design": {"channel": "GaSb", "host": "Al", "guest": "Ba", "share": 0.1, "nitrogen": 0}, "what": "one cell of amorphous Al₀.₉Ba₀.₁O₁.₄₅", "formula": "Al44Ba5O71", "method": "Quenched from the melt with the learned potential PET-MAD, which also gave the vibrations, and relaxed with its cell in r²SCAN (our DFT code). The gap with vibrations is from one snapshot, so its difference from the gap at rest is noisy. A gap is at Γ. It passes over one filled level for every 20 anions, and up to as many empty ones that are spread over fewer than ten atoms. Our DFT code is version 0.2.0, and VASP is version 6.6.1, in our patched build r10. PET-MAD gives forces in two ways, as the gradient of its energy and by a quicker direct prediction, which needn't agree with it. This cell was quenched with the gradient, and the glasses in the method's own check against measurements with the direct forces. The optical permittivity is from r²SCAN in VASP.", "check_against_measurements": {"summary": "This method failed its check, against internal photoemission from one group on 12 channels and photoemission from seven groups on silicon. Between channels, a change in the insulator's conduction edge over the channel's valence edge was 0.68 eV off (root mean square), where 0.5 was allowed and predicting no change gives 0.70. A change of insulator was 0.69 eV off for electrons, against 0.64, and 0.87 for holes, against 0.92. Without silica, both were about twice as far off as predicting no change. Against internal photoemission, the conduction edges of insulators other than silica lay 0.5 eV too low on silicon, on average, and 0.5 eV too high on germanium. Barriers for holes were 0.7 eV too high on average, and Al₂O₃'s and HfO₂'s on silicon 0.9 to 2.3 eV too high. Nine of the alloy channels weren't compared, SiGe among them. The channel's gap, which the barrier for electrons subtracts, is unchecked, as are the density, the permittivity and the bonds.", "properties": {}}, "caveats": ["By our own rule, a cell is partly crystallised if its cations' strongest Bragg peak is over half a perfect crystal's. Glassy ones have 0.15 to 0.4 of it, and some lie between.", "The hybrid's gaps of these glasses can miss those of real films by about 2 eV either way. Silica's is 9.9 eV against a measured 8.9 (Afanas'ev and Stesmans, 2000)."], "quench_ps": 13.8, "partly_crystallised": false, "density_g_cm3": 3.172, "optical_permittivity_zz": 2.638, "gap_ev": {"r2scan": 4.194, "hse06": 5.245, "dielectric_dependent_pbe0": 7.26, "dielectric_dependent_pbe0_with_vibrations": 7.079}, "cations": {"Al": {"anions_around": 4.227, "median_bond_angstrom": 1.785}, "Ba": {"anions_around": 6.2, "median_bond_angstrom": 2.787}}, "largest_force_left_ev_angstrom": 0.062, "structure_from_learned_potential": {"lattice_angstrom": [[11.661, 0.0, 0.0], [0.0, 11.661, 0.0], [0.0, 0.0, 11.661]], "sites_fractional": [["O", 0.1902, 0.524, 0.8829], ["O", 0.6189, 0.9138, 0.0139], ["O", 0.0146, 0.3906, 0.959], ["O", 0.3602, 0.8748, 0.415], ["Al", 0.4509, 0.4754, 0.7584], ["O", 0.9888, 0.5983, 0.9691], ["Al", 0.2657, 0.6527, 0.8469], ["O", 0.3553, 0.352, 0.7415], ["Al", 0.2145, 0.398, 0.254], ["O", 0.2482, 0.7867, 0.7921], ["O", 0.3669, 0.5997, 0.7425], ["O", 0.8141, 0.6809, 0.3355], ["Al", 0.5746, 0.6867, 0.5225], ["O", 0.1101, 0.3565, 0.349], ["Al", 0.6733, 0.4929, 0.6332], ["O", 0.2215, 0.0278, 0.0106], ["Al", 0.0007, 0.75, 0.9764], ["Al", 0.2693, 0.5124, 0.0268], ["Al", 0.5124, 0.1253, 0.8315], ["Al", 0.2361, 0.8879, 0.0647], ["Al", 0.8223, 0.9461, 0.5864], ["Ba", 0.1233, 0.5115, 0.5267], ["Al", 0.6332, 0.2435, 0.3204], ["Al", 0.4451, 0.2973, 0.6269], ["O", 0.3866, 0.8552, 0.042], ["Al", 0.3909, 0.3394, 0.3688], ["Al", 0.1295, 0.0839, 0.9141], ["O", 0.9684, 0.2263, 0.2111], ["Al", 0.3014, 0.2863, 0.869], ["O", 0.8585, 0.2399, 0.7907], ["O", 0.7463, 0.8756, 0.227], ["Al", 0.6076, 0.8606, 0.1573], ["O", 0.0884, 0.9894, 0.8019], ["O", 0.518, 0.7488, 0.8637], ["O", 0.4626, 0.7874, 0.605], ["O", 0.9805, 0.7937, 0.8323], ["Al", 0.847, 0.5997, 0.4546], ["Al", 0.9191, 0.134, 0.0964], ["O", 0.5344, 0.3538, 0.3411], ["O", 0.2679, 0.9694, 0.6336], ["O", 0.418, 0.5311, 0.1168], ["O", 0.1612, 0.2218, 0.8449], ["Al", 0.4907, 0.8771, 0.9308], ["Al", 0.0042, 0.2732, 0.8693], ["O", 0.6285, 0.8142, 0.4362], ["O", 0.7696, 0.325, 0.3192], ["O", 0.7718, 0.4946, 0.7533], ["O", 0.398, 0.1807, 0.9032], ["O", 0.6038, 0.3764, 0.0676], ["O", 0.9137, 0.4694, 0.4524], ["O", 0.31, 0.4735, 0.3517], ["Al", 0.1749, 0.8884, 0.7194], ["Al", 0.968, 0.7279, 0.6868], ["O", 0.9506, 0.6856, 0.5285], ["O", 0.5622, 0.7195, 0.1304], ["O", 0.2269, 0.9203, 0.2168], ["O", 0.6109, 0.1761, 0.1874], ["O", 0.3348, 0.7111, 0.2396], ["O", 0.8114, 0.2545, 0.0758], ["Ba", 0.3937, 0.1082, 0.1432], ["Al", 0.8443, 0.3367, 0.4582], ["Al", 0.8603, 0.3338, 0.1955], ["Ba", 0.1322, 0.1434, 0.5856], ["O", 0.3142, 0.2843, 0.2475], ["Al", 0.4804, 0.4362, 0.0153], ["O", 0.8448, 0.8309, 0.6804], ["Al", 0.0129, 0.4884, 0.0737], ["O", 0.4861, 0.6229, 0.4202], ["O", 0.118, 0.1005, 0.3597], ["O", 0.5252, 0.4903, 0.8839], ["O", 0.949, 0.2301, 0.4661], ["O", 0.5073, 0.9798, 0.8263], ["O", 0.031, 0.6, 0.7253], ["O", 0.5373, 0.4171, 0.6441], ["Ba", 0.6315, 0.5364, 0.2594], ["O", 0.0944, 0.8587, 0.369], ["Al", 0.3819, 0.9079, 0.5635], ["Al", 0.3491, 0.6184, 0.3636], ["Al", 0.5925, 0.1019, 0.5636], ["Al", 0.6618, 0.2402, 0.0616], ["O", 0.5225, 0.941, 0.2484], ["O", 0.8753, 0.7963, 0.0426], ["O", 0.7046, 0.5814, 0.508], ["Al", 0.0388, 0.2263, 0.3444], ["Al", 0.098, 0.9802, 0.2749], ["O", 0.8666, 0.8936, 0.452], ["Al", 0.764, 0.8155, 0.3631], ["O", 0.8067, 0.0336, 0.0683], ["Al", 0.0065, 0.8183, 0.4803], ["O", 0.3152, 0.6536, 0.9893], ["O", 0.5886, 0.6274, 0.6715], ["O", 0.5235, 0.1768, 0.6816], ["Al", 0.8627, 0.9091, 0.1342], ["Al", 0.5088, 0.9079, 0.3893], ["O", 0.6439, 0.1654, 0.4441], ["Al", 0.7119, 0.0179, 0.955], ["O", 0.9019, 0.4707, 0.1675], ["O", 0.364, 0.2801, 0.5054], ["Al", 0.8538, 0.3753, 0.7153], ["O", 0.1258, 0.7974, 0.0336], ["O", 0.9265, 0.037, 0.6583], ["Ba", 0.7065, 0.6404, 0.91], ["O", 0.7154, 0.0465, 0.6336], ["Al", 0.0431, 0.5083, 0.8446], ["O", 0.0046, 0.3821, 0.7476], ["O", 0.2283, 0.6835, 0.4265], ["O", 0.6354, 0.1499, 0.9323], ["Al", 0.4742, 0.7083, 0.7299], ["O", 0.4983, 0.9968, 0.5157], ["Al", 0.4109, 0.6943, 0.1059], ["Al", 0.2471, 0.8081, 0.3322], ["O", 0.7688, 0.3546, 0.5898], ["O", 0.9806, 0.9951, 0.1799], ["O", 0.1606, 0.4786, 0.1318], ["Al", 0.8145, 0.1107, 0.7336], ["O", 0.8139, 0.0038, 0.843], ["O", 0.3363, 0.3809, 0.9829], ["O", 0.9999, 0.147, 0.9659], ["O", 0.0657, 0.8392, 0.6214], ["Al", 0.9376, 0.9292, 0.7808]]}, "structure_after_r2scan": {"lattice_angstrom": [[11.395, -0.028, -0.122], [-0.028, 12.006, -0.104], [-0.122, -0.104, 11.52]], "sites_fractional": [["O", 0.1856, 0.5267, 0.8797], ["O", 0.6167, 0.9155, 0.0118], ["O", 0.0092, 0.3937, 0.9576], ["O", 0.3604, 0.8688, 0.4192], ["Al", 0.4495, 0.4762, 0.7567], ["O", 0.9816, 0.5992, 0.9706], ["Al", 0.2629, 0.6514, 0.8441], ["O", 0.355, 0.3521, 0.7414], ["Al", 0.2123, 0.4017, 0.2506], ["O", 0.2551, 0.7835, 0.7914], ["O", 0.3627, 0.5963, 0.7374], ["O", 0.814, 0.6795, 0.3313], ["Al", 0.578, 0.6866, 0.5237], ["O", 0.1094, 0.3595, 0.3468], ["Al", 0.6747, 0.4944, 0.6324], ["O", 0.2223, 0.0261, 0.0149], ["Al", 0.9983, 0.748, 0.9785], ["Al", 0.2679, 0.5154, 0.0245], ["Al", 0.5049, 0.1209, 0.8307], ["Al", 0.2362, 0.8891, 0.0665], ["Al", 0.8207, 0.9434, 0.584], ["Ba", 0.1272, 0.5118, 0.5286], ["Al", 0.6314, 0.2479, 0.3211], ["Al", 0.4471, 0.2979, 0.6266], ["O", 0.3862, 0.852, 0.0408], ["Al", 0.3903, 0.3456, 0.3687], ["Al", 0.1315, 0.0859, 0.9161], ["O", 0.971, 0.2253, 0.2122], ["Al", 0.3013, 0.2883, 0.8686], ["O", 0.8601, 0.237, 0.7859], ["O", 0.7487, 0.877, 0.2276], ["Al", 0.6067, 0.8613, 0.1549], ["O", 0.0913, 0.9848, 0.8083], ["O", 0.5201, 0.7506, 0.8622], ["O", 0.4669, 0.7849, 0.6065], ["O", 0.9794, 0.7924, 0.8337], ["Al", 0.8503, 0.6012, 0.4512], ["Al", 0.9201, 0.1336, 0.0971], ["O", 0.5367, 0.3597, 0.342], ["O", 0.2716, 0.9668, 0.6392], ["O", 0.4217, 0.5338, 0.1173], ["O", 0.16, 0.2202, 0.8429], ["Al", 0.4856, 0.8763, 0.926], ["Al", 0.0052, 0.2747, 0.8696], ["O", 0.6314, 0.811, 0.4376], ["O", 0.7725, 0.3217, 0.3193], ["O", 0.77, 0.4882, 0.7595], ["O", 0.3948, 0.1831, 0.9051], ["O", 0.6031, 0.3712, 0.0658], ["O", 0.9161, 0.4739, 0.4468], ["O", 0.3098, 0.4767, 0.3516], ["Al", 0.18, 0.8875, 0.7253], ["Al", 0.9661, 0.7277, 0.6863], ["O", 0.955, 0.6872, 0.5258], ["O", 0.5666, 0.7212, 0.1297], ["O", 0.2314, 0.921, 0.2202], ["O", 0.6068, 0.1793, 0.1866], ["O", 0.3339, 0.7114, 0.2372], ["O", 0.8104, 0.2495, 0.0732], ["Ba", 0.39, 0.1074, 0.1568], ["Al", 0.8516, 0.3428, 0.4573], ["Al", 0.8614, 0.3303, 0.1934], ["Ba", 0.1399, 0.142, 0.5905], ["O", 0.3129, 0.291, 0.2435], ["Al", 0.4801, 0.4367, 0.0161], ["O", 0.8424, 0.8317, 0.6774], ["Al", 0.0066, 0.4906, 0.0732], ["O", 0.4871, 0.6239, 0.4184], ["O", 0.126, 0.105, 0.3622], ["O", 0.5231, 0.4943, 0.8863], ["O", 0.958, 0.2388, 0.4708], ["O", 0.4926, 0.9793, 0.8237], ["O", 0.0204, 0.5996, 0.7251], ["O", 0.5377, 0.4171, 0.6437], ["Ba", 0.6336, 0.5354, 0.2572], ["O", 0.0977, 0.8645, 0.3721], ["Al", 0.3862, 0.904, 0.5693], ["Al", 0.3466, 0.6194, 0.3599], ["Al", 0.5889, 0.1024, 0.5627], ["Al", 0.6575, 0.2373, 0.0588], ["O", 0.5225, 0.9383, 0.2502], ["O", 0.8731, 0.7996, 0.0434], ["O", 0.7087, 0.5841, 0.51], ["Al", 0.0462, 0.2285, 0.3467], ["Al", 0.104, 0.9835, 0.2803], ["O", 0.8704, 0.8902, 0.4507], ["Al", 0.7663, 0.8114, 0.3603], ["O", 0.8068, 0.0334, 0.0704], ["Al", 0.0119, 0.8166, 0.4818], ["O", 0.316, 0.6515, 0.9872], ["O", 0.5878, 0.6236, 0.672], ["O", 0.5188, 0.1759, 0.6818], ["Al", 0.8651, 0.9125, 0.135], ["Al", 0.5097, 0.9021, 0.3909], ["O", 0.629, 0.1707, 0.4438], ["Al", 0.7105, 0.0165, 0.954], ["O", 0.895, 0.4658, 0.1659], ["O", 0.3611, 0.2835, 0.5031], ["Al", 0.8502, 0.3717, 0.7161], ["O", 0.1268, 0.7956, 0.0372], ["O", 0.9301, 0.0312, 0.6584], ["Ba", 0.7077, 0.6382, 0.9171], ["O", 0.7166, 0.0476, 0.6286], ["Al", 0.0349, 0.5079, 0.8419], ["O", 0.0043, 0.3822, 0.746], ["O", 0.2225, 0.6832, 0.4209], ["O", 0.6333, 0.1442, 0.9297], ["Al", 0.4718, 0.7041, 0.729], ["O", 0.5009, 0.9915, 0.518], ["Al", 0.4125, 0.695, 0.1043], ["Al", 0.2461, 0.8062, 0.3309], ["O", 0.7687, 0.3612, 0.5841], ["O", 0.9857, 0.9981, 0.1813], ["O", 0.1583, 0.4834, 0.1308], ["Al", 0.8191, 0.1064, 0.7336], ["O", 0.8151, 0.0028, 0.8427], ["O", 0.3324, 0.3847, 0.9821], ["O", 0.0024, 0.1515, 0.9676], ["O", 0.0682, 0.8364, 0.6267], ["Al", 0.9389, 0.9249, 0.7809]]}, "run_times": ["r²SCAN and HSE06 on the channel's crystal in our DFT code (8 atoms): 64 s on 16 vCPUs (AMD EPYC).", "melt and quench of the insulator on the channel with PET-MAD, 10 runs (279 atoms): 726 to 1,341 s each on 16 vCPUs (AMD EPYC, Intel Xeon).", "r²SCAN relaxation of the stack in our DFT code, 10 runs (279 atoms): 305 to 734 s each on 16 vCPUs (AMD EPYC, Intel Xeon).", "melt, quench and vibrations of the glass with PET-MAD, on its energy's gradient, 6 runs (120 atoms): 2,258 to 3,999 s each on 4 vCPUs (AMD EPYC, Intel Xeon).", "r²SCAN relaxation of the glass in our DFT code, 6 runs (120 atoms): 71 to 182 s each on 16 vCPUs (AMD EPYC, Intel Xeon).", "levels of the glass in our DFT code, once with HSE06 and twice with dielectric-dependent PBE0, 6 runs (120 atoms): 143 to 210 s each on 16 vCPUs (AMD EPYC)."]}